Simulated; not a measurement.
{"formula": "ThCo2P2", "space_group": "P4/nmm", "property": "orbital make-up of the electronic states", "method": {"name": "r²SCAN, with Löwdin's projections of the states", "program": "our DFT code", "known_error": "In our tests on 61 crystals, our DFT code and VASP agreed within 0.05 eV on a centre and 1 point on a share nine times in ten, but another choice of orbitals often changes a share by 10 to 60% of itself, and typically moves a centre by 0.1 eV, or by 0.3 for an early metal's d and 0.7 for a metal's p."}, "notes": ["Our DFT code projects the states on free atoms' orbitals, made orthogonal by Löwdin's method, and our own script averages over energy, so counts and shares are approximate.", "A shell's centre is the mean energy of the middle 80% of its filled states, over all its element's atoms, and its marks are the means around their 10% and 90% points. Its count includes its share of the bonds, so a formally empty shell has one too.", "Energies are from the Fermi level, and states are counted down to −12 eV, or −17 for Th 6d and P 3p. A shell may have gaps between its marks, so its centre is a mean and needn't be a level. Weight in a distant band can pull a mark far out, and the centre too.", "Densities of states are of both spins, and are converged to about 5%, except beside narrow peaks and in dips. Those at the Fermi level are averaged over about 0.1 eV, so beside a steep edge they take in its tail.", "The rest of the states lies in shells that aren't named, such as most elements' outer s, or in no orbital, as between the atoms. Most metals' empty p shells aren't projected on, so their neighbours' counts and shares take in part of that weight.", "The d shell of Th is wide enough to take in part of the neighbours' states, so its weight in the filled states and at the Fermi level can be too high.", "The f shell of Th is empty in the free atom, so its count is mixed in from other states, and its weight in the filled states and at the Fermi level depends much on the projection.", "These states are calculated without spin–orbit coupling, which would split Th 5f and Th 6d.", "The remaining notes are on the crystal's structure and ground state.", "r²SCAN can give a metal moments that are too large, or that the real one lacks, and can choose the wrong order."], "caution": "The crystal's structure or ground state is in some doubt; see the notes after the results.", "structure": {"origin_choice": 2, "cell": {"a": 4.028, "c": 9.042}, "sites": [["Th", "2c", 0.25, 0.25, 0.2494], ["Co", "2a", 0.75, 0.25, 0], ["Co", "2c", 0.25, 0.25, 0.6084], ["P", "2b", 0.75, 0.25, 0.5], ["P", "2c", 0.25, 0.25, 0.8702]], "relaxed_in": "r²SCAN", "starting_structure": "a calculated one from the Materials Project"}, "values": {"filled_shells": {"Th 6d": {"electrons_per_atom": 3.0, "centre_eV": null, "lower_mark_eV": null, "upper_mark_eV": -0.7}, "Th 5f": {"electrons_per_atom": 0.7, "centre_eV": -2.06, "lower_mark_eV": -5.9, "upper_mark_eV": -0.4}, "Co 3d": {"electrons_per_atom": 7.9, "centre_eV": -2.04, "lower_mark_eV": -4.5, "upper_mark_eV": -0.8}, "P 3p": {"electrons_per_atom": 3.5, "centre_eV": -4.53, "lower_mark_eV": -6.7, "upper_mark_eV": -1.5}}, "states_at_the_fermi_level_per_eV_per_atom": 0.29, "mean_states_per_eV_per_atom_in_ranges_from_the_fermi_level": {"−1.5 to 0 eV": 1.01, "−0.3 to 0 eV": 0.34, "0 to 0.3 eV": 0.26, "0 to 1.5 eV": 0.39}, "shares_at_the_fermi_level_percent": {"Co 3d": 44, "P 3p": 22, "Th 6d": 14, "Th 5f": 11, "the rest": 9}, "states_at_the_fermi_level_per_eV_per_atom_of_its_element": {"Th 6d": 0.21, "Th 5f": 0.16, "Co 3d": 0.32, "P 3p": 0.16}}, "ground_state": {"method": "r²SCAN", "program": "our DFT code", "energy_above_hull_meV_per_atom": 0, "magnetic_order": "antiferromagnetic", "kind_of_order_is_decided_in_this_method": false}, "notes_on_the_results": {"notes": ["Part of Th 6d lies far down, among the s bands, which pull its lower mark down to −10.1 eV, and can pull its centre too, which comes out at −3.58 eV, so neither is given as a value.", "Within 1.5 eV of the Fermi level the density of states, per eV and atom and averaged over about 0.1 eV, is highest (1.96) at −1.20 eV. It stays above half of that from −2.33 to −0.73 eV, which reaches beyond those 1.5 eV. Within 1.5 eV of the Fermi level it is lowest (0.18) at +0.80 eV.", "The remaining notes are on the crystal's structure and ground state.", "Learned potentials relaxed some other structures of this formula and put them higher, and DFT didn't calculate them, so one may still be lower.", "The magnetic order is undecided, since the lowest states are too close to rank with confidence."]}, "run_times": {"this_property": ["Our DFT code, r²SCAN single point with density of states (20 atoms, 243 k-points, 1,024-point k-mesh for the density of states, spin-polarised): 99 s on 16 vCPUs (AMD EPYC)."]}}